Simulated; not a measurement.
{"formula": "K3Ba2NpS6", "space_group": "C2/m", "property": "magnetic ground state among collinear orders", "method": {"name": "r²SCAN+rVV10", "program": "dft", "known_error": "On compounds of Ce, Yb and the actinides in our tests, it told rightly whether a magnet has a net moment or is an antiferromagnet in 29 of 41, and gave moments to 30 of 43 that have no magnetic order."}, "notes": ["The moments are spins alone, and a site's is that within a sphere whose radius is about 0.4 of its atom's shortest bond.", "A label such as S1 counts that element's sites, in the structure's order.", "The values with spin–orbit coupling rest on a further run, with no atom moved and the spins started along c. All the others leave it out. A small change in an actinide's spin doesn't show that the coupling matters little.", "A partly filled 5f shell has several states in r²SCAN, and a calculation can end in one that is up to 0.1 eV per atom above the lowest, with another gap and another ranking of the magnetic orders.", "The moments on neptunium are the spins alone, without the orbital moment, which opposes the spin and is usually as large or larger. The real moments on neptunium, and their order, may be quite different, or they may vanish.", "r²SCAN puts the filled 5f levels of neptunium too high and the empty ones too low, so the real gap may be much wider than r²SCAN's."], "caution": "Some of these results are doubtful; see the notes after them.", "structure": {"cell": {"a": 7.585, "b": 13.115, "c": 7.646, "beta": 109.63}, "sites": [["K", "2a", 0, 0, 0], ["K", "4g", 0, 0.3293, 0], ["Ba", "4h", 0, 0.1671, 0.5], ["Np", "2d", 0, 0.5, 0.5], ["S", "4i", 0.2882, 0, 0.71], ["S", "8j", 0.2163, 0.356, 0.7153]], "relaxed_in": "r²SCAN+rVV10", "starting_structure": "a calculated one from the Alexandria database"}, "values": {"magnetic_order": "antiferromagnetic", "kind_of_order_is_decided_in_this_method": false, "net_moment_μB_per_formula_unit": 0.0, "site_moments_μB": {"Np": [2.39, -2.39], "S1": [0.09, -0.09], "S2": [0.06, -0.06]}, "with_spin_orbit": {"sizes_of_spin_moments_μB": {"Np": 2.19}}, "without_it_on_the_same_k_points": {"sizes_of_spin_moments_μB": {"Np": 2.39}}, "list_of_orders": [{"order": "the ground state's order (spins opposed in all of the Np–Np pairs at 7.58 Å and all at 7.65 Å)", "energy_meV_per_magnetic_atom": -0.7}, {"order": "spins opposed in all of the Np–Np pairs at 7.58 Å and none at 7.65 Å", "energy_meV_per_magnetic_atom": -0.7}, {"order": "spins opposed in half of the Np–Np pairs at 7.58 Å and none at 7.65 Å", "energy_meV_per_magnetic_atom": -0.4}, {"order": "spins opposed in half of the Np–Np pairs at 7.58 Å and all at 7.65 Å", "energy_meV_per_magnetic_atom": -0.4}, {"order": "parallel spins", "energy_meV_per_magnetic_atom": 0}]}, "ground_state": {"method": "r²SCAN+rVV10", "program": "dft", "energy_above_hull_meV_per_atom": 31}, "notes_on_the_results": {"notes": ["By their coarse meshes of k-points, the list's energies can be several meV off.", "The magnetic order is undecided, since the lowest states are too close to rank with confidence. One of them has a net moment of 2.0 μB per formula unit, and the values are for another. Spins are opposed in 2/3 of the Np–Np pairs at 7.58 Å and in all at 7.65 Å. With its spins parallel, the net moment is 2.00 μB per formula unit, which counts the spin outside the spheres too. The spins lie 7.6 Å or more apart and hardly couple, so they would be paramagnetic at all but the lowest temperatures.", "This is the lowest state found from seven collinear starts. The list's distances and energies, per Np, are from rougher runs with fewer k-points, on the structure relaxed from parallel spins. With the full k-points, and relaxed only where that promised a gain, this state lies 0.6 meV per Np below parallel spins. Relaxing this order promised next to no gain, so its structure is the one to which the parallel start relaxed. The gap depends on the order: in r²SCAN+rVV10 and on the same k-points, another state, with a net moment of 2.0 μB per formula unit, has a gap that is 0.14 eV narrower. The list leaves out further states, from 0.0 up."]}}